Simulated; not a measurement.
{"formula": "WMo2Te6", "space_group": "P3m1", "property": "electric field gradients and quadrupole couplings", "method": {"name": "r²SCAN+rVV10", "program": "dft", "known_error": "In our tests on 74 crystals, 83 quadrupole couplings of various elements lay typically 10% from the measured ones, and within 25% four times in five, though small ones can be far off."}, "notes": ["The gradients are for atoms at rest. Vzz is the tensor's principal value of largest size. A coupling is the size of eQVzz/h, for the isotope's tabulated quadrupole moment Q (Stone, IAEA, INDC(NDS)-0833, 2021). A site's number counts its element's sites in the structure's order.", "Spin–orbit coupling is left out, which can move the gradients at and beside W and Te. In our tests it moved some heavy elements' by next to nothing, and Bi's in Bi₂Se₃ by over half.", "We haven't compared a gradient at W with measurement, so the known error doesn't cover it.", "The remaining notes are on the crystal's structure and ground state.", "Without spin–orbit coupling, a narrow gap in r²SCAN+rVV10 of a compound of Sb, Te, Hg or Tl can be too wide as well as too narrow.", "With spin–orbit coupling a gap in r²SCAN+rVV10 is usually too narrow, so it needn't be nearer the real one than the gap without."], "values": {"sites": {"W": {"Vzz_1e21_V_per_m2": -19.8, "asymmetry": 0.0}, "Mo1": {"Vzz_1e21_V_per_m2": -7.02, "asymmetry": 0.0, "Vzz_axis": "along c", "isotope": "95Mo", "quadrupole_coupling_size_MHz": 3.73, "highest_NQR_line_MHz": 1.12}, "Mo2": {"Vzz_1e21_V_per_m2": -7.11, "asymmetry": 0.0, "Vzz_axis": "along c", "isotope": "95Mo", "quadrupole_coupling_size_MHz": 3.78, "highest_NQR_line_MHz": 1.14}, "Te1": {"Vzz_1e21_V_per_m2": -19.5, "asymmetry": 0.0}, "Te2": {"Vzz_1e21_V_per_m2": -19.6, "asymmetry": 0.0}, "Te3": {"Vzz_1e21_V_per_m2": -17.6, "asymmetry": 0.0}, "Te4": {"Vzz_1e21_V_per_m2": -20.6, "asymmetry": 0.0}, "Te5": {"Vzz_1e21_V_per_m2": -19.5, "asymmetry": 0.0}, "Te6": {"Vzz_1e21_V_per_m2": -16.7, "asymmetry": 0.0}}}, "structure": {"cell": {"a": 3.54, "c": 22.029}, "sites": [["W", "1a", 0, 0, 0], ["Mo", "1a", 0, 0, 0.3557], ["Mo", "1b", "1/3", "2/3", 0.6777], ["Te", "1a", 0, 0, 0.5962], ["Te", "1a", 0, 0, 0.7592], ["Te", "1b", "1/3", "2/3", 0.0816], ["Te", "1b", "1/3", "2/3", 0.2743], ["Te", "1b", "1/3", "2/3", 0.4372], ["Te", "1b", "1/3", "2/3", 0.9183]], "relaxed_in": "r²SCAN+rVV10", "starting_structure": "a calculated one from the Alexandria database"}, "ground_state": {"method": "r²SCAN+rVV10", "program": "dft", "energy_above_hull_meV_per_atom": 22, "magnetic_order": "none"}, "notes_on_the_results": {"notes": ["By Löwdin's projections, Mo1's d orbitals hold 5.46 electrons, and dxy + dx²−y² − (dxz + dyz)/2 − dz² is −0.01, with z along the axis of Vzz; Mo2's d orbitals hold 5.46 electrons, and dxy + dx²−y² − (dxz + dyz)/2 − dz² is −0.01, with z along the axis of Vzz. These counts move charge from anions to cations, so they compare only between sites with like neighbours, and to about 0.03 electron. A positive imbalance makes Vzz more positive, but uneven p orbitals, which aren't counted, often outweigh it."]}, "run_times": {"this_property": ["r²SCAN+rVV10 single point with electric field gradients (9 atoms, 225 k-points): 33 s on 4 vCPUs (AMD EPYC).", "r²SCAN+rVV10 single point (9 atoms, 225 k-points): 39 s on 4 vCPUs (AMD EPYC).", "Together these used 4.8 vCPU-minutes."]}}